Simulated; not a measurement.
{"formula": "NdB4", "space_group": "P4/mbm", "property": "relaxed structure and ground state", "method": {"name": "LDA", "program": "our DFT code", "in_general": "The crystal is relaxed with density functional theory in our DFT code, a plane-wave PAW code, using LDA, the local density approximation, with spin. DFT starts from a learned potential's guess (PET-MAD or PET-OMat) where that lies near the starting structure, and from the starting structure too where the guess goes far. A few collinear magnetic orders are tried wherever a moment survives, and the relaxation keeps the starting symmetry unless such an order lowers it. All this is at 0 K, for perfectly ordered crystals, without zero-point energy, spin–orbit coupling, a Hubbard U or long-range dispersion forces.", "caveats": ["Holding 4f in the core can leave false steps in formation energy against La and Lu, which keep it in the valence. We haven't measured them in LDA. A frozen 4f shell overstates the lanthanides' contraction. In our r²SCAN tests against measured cells, insulators' volumes were typically 2% too large with Pr or Nd and 1 to 2% too small with Dy to Tm, against 0.5% too large with Y, La or Lu.", "Its PAW files were made for PBE, and in tests two programs' LDA formation energies typically differed by 0.01 eV per atom, and by 0.02 in oxides.", "Our PAW files hold the 4f electrons of Nd in the core, as those of a trivalent ion, so its 4f moments and levels are left out unless a method treats that shell by name."]}, "notes": ["Nd is calculated as trivalent, with its 4f electrons held in the core, so their moment and levels are left out. Its PAW file is pslibrary's, regenerated by Quantum ESPRESSO 7.5's atomic code with an added f projector that was set by agreement with VASP.", "Holding 4f in the core can leave false steps in formation energy against La and Lu, which keep it in the valence. We haven't measured them in LDA. A frozen 4f shell overstates the lanthanides' contraction. In our r²SCAN tests against measured cells, insulators' volumes were typically 2% too large with Pr or Nd and 1 to 2% too small with Dy to Tm, against 0.5% too large with Y, La or Lu."], "structure": {"cell": {"a": 7.139, "c": 4.058}, "sites": [["Nd", "4g", 0.1834, 0.6834, 0], ["B", "4e", 0, 0, 0.2051], ["B", "4h", 0.4121, 0.9121, 0.5], ["B", "8j", 0.039, 0.1742, 0.5]], "relaxed_in": "LDA", "starting_structure": "a measured one from the Crystallography Open Database", "before_relaxation": {"space_group": "P4/mbm", "cell": {"a": 7.178, "c": 4.1}, "sites": [["Nd", "4g", 0.1831, 0.6831, 0], ["B", "4e", 0, 0, 0.2053], ["B", "4h", 0.4114, 0.9114, 0.5], ["B", "8j", 0.0392, 0.1749, 0.5]]}}, "values": {"volume_Å3_per_atom": 10.34, "density_g_per_cm3": 6.02, "formation_energy_eV_per_atom": -0.588, "band_gap_eV": 0.0, "magnetic_order_without_4f_moments": "none"}, "measured": ["Measured at an unlisted temperature: a = 7.178 Å and c = 4.100 Å (Journal of Alloys and Compounds 316, 4, 2001; COD 1511491). The relaxed volume is 2.1% smaller. In the measured cell, the relaxed fractional coordinates put every atom within 0.01 Å of its measured place."], "notes_on_the_results": {"notes": ["Relaxed NdB₄: space group P4/mbm, 20 atoms in the primitive cell, 10.34 Å³ per atom, 6.02 g/cm³", "Neighbours: Nd has 18 B at 2.74 to 3.07 Å and 5 Nd (4 at 3.69 and 1 at 3.70 Å). B1 has 5 B (1 at 1.66 and 4 at 1.75 Å) and 4 Nd at 2.74 Å. B2 has 3 B (2 at 1.73 and 1 at 1.78 Å) and 6 Nd (4 at 2.89 and 2 at 3.07 Å). B3 has 5 B (1 at 1.73, 2 at 1.75 and 2 at 1.80 Å) and 4 Nd (2 at 2.77 and 2 at 2.84 Å).", "Formation energy: −0.588 eV per atom, from double hcp Nd (space group P6_3/mmc) and α-rhombohedral B (space group R-3m).", "Magnetism: no moments survive from a start with parallel spins. Nd's 4f moment is left out, since its 4f electrons are held in the core.", "Band gap (LDA): none, so it is a metal. Its electrons could fill whole bands, but these overlap the next by at least 0.84 eV. The density of states at the Fermi level, averaged over about 0.1 eV, is 0.09 per eV per atom."]}, "run_times": {"this_calculation": ["The learned potential PET-OMat, first guess at the structure, which DFT may not use (20 atoms): 8 s on 4 vCPUs (AMD EPYC).", "Our DFT code, LDA single point, 4 runs (20 atoms): from 3 s (160 k-points, light settings) to 7 s (48 k-points, spin-polarised) on 4 vCPUs (AMD EPYC), summing to 21 s.", "Our DFT code, LDA relaxation (20 atoms, 180 k-points, 8 steps): 10 s on 16 vCPUs (AMD EPYC).", "Our DFT code, LDA single point with band energies (20 atoms, 216 k-points, bands at 128 k-points): 5 s on 16 vCPUs (AMD EPYC).", "Together these used 5.9 vCPU-minutes."]}}